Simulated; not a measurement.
{"formula": "YPd2In7", "space_group": "I4/mmm", "property": "optical response and colour of a metal", "method": {"name": "r²SCAN", "program": "dft", "known_error": "In our tests on 21 metals, its reflectance near 633 nm missed the measured one by 4 percentage points in the median, but by 19 to 28 in copper, TiN and AuAl₂, and in an earlier test by 38 in VN."}, "notes": ["The spectrum is that of independent particles, without local fields or spin–orbit coupling. The free electrons' damping isn't calculated, but taken as 0.1 eV. The transitions between bands are smeared by 0.1 eV, and their lifetimes, which would smooth peaks and dips, are left out.", "A reflectance is a flat surface's at normal incidence, and the colour is that of its mirror reflection in daylight. They and ε are means over polarisations. The film is free-standing and has that mean ε, and the sunlight is AM1.5G. The sphere is far smaller than the wavelength, and a value for a range is a mean over photon energy.", "The lowest plasmon is taken as the first energy at which ε₁ rises through zero with an ε₂ under 2, or under 5 if that zero is sharp. The strongest peak of energy loss can lie far higher. Over 8 eV ε₁ often grazes zero, so the plasmon can be many eV wide, and another zero could have counted. Its energy hasn't been tested against measurement."], "values": {"unscreened_plasma_energy_of_free_electrons_eV": 5.28, "least_unscreened_plasma_energy_over_polarisations_eV": 4.27, "polarisation_of_plasmon_and_onset": "across c", "lowest_plasmon_eV": 12.02, "interband_onset_eV": null, "reflectance_percent": {"450 nm": 63, "550 nm": 68, "633 nm": 68, "650 nm": 68}, "permittivity_at_633_nm": {"ε1": -12, "ε2": 26}, "interband_ε2": {"0.5 eV": 65, "0.75 eV": 40, "1 eV": 39, "1.25 eV": 33, "1.5 eV": 35, "2 eV": 25, "3 eV": 13, "5 eV": 5.5}, "plasmonic_quality_−ε1/ε2_at_633_nm": 0.47, "colour_CIELAB": {"L*": 86, "a*": -1, "b*": 3, "C*": 3}, "sunlight_absorbed_by_an_opaque_piece_percent": 32, "daylight_through_a_10_nm_film_percent": 18, "width_of_hyperbolic_range_eV": 0.0, "absorption_of_a_small_sphere_in_water_um2_per_um3": {"400 to 700 nm": 14, "700 to 1350 nm": 4.0}, "mean_interband_ε2_from_800_to_2500_nm": 40}, "structure": {"cell": {"a": 4.595, "c": 21.618}, "sites": [["Y", "2a", 0, 0, 0], ["Pd", "4e", 0, 0, 0.1732], ["In", "2b", 0, 0, 0.5], ["In", "4d", 0, 0.5, 0.25], ["In", "8g", 0, 0.5, 0.1059]], "relaxed_in": "r²SCAN", "starting_structure": "a calculated one, made by putting other elements into a structure from the Materials Project or the Crystallography Open Database and relaxing it with the learned potential PET-OMat"}, "ground_state": {"method": "r²SCAN", "program": "dft", "energy_above_hull_meV_per_atom": 0, "magnetic_order": "none"}, "notes_on_the_results": {"notes": ["The free electrons' plasma energy is 5.28 eV (5.7 across c and 4.3 along c). The plasmon is given for light polarised across c, where the crystal conducts best. With the transitions between bands, the lowest plasmon lies at 12.02 eV, where that polarisation's ε₁ rises through zero and ε₂, with the free electrons' part, is 0.57.", "For light polarised across c, the ε₂ of the transitions between bands is already over 1 at 0.3 eV, the lowest energy that is looked at, so no onset is given. A clear window, in which it stays under 1 just above the plasmon, is looked for only where the plasmon lies under 5 eV.", "At 633 nm, depending on the polarisation, it reflects 67% across c and 69% along c, a contrast of 2 points.", "The absorption of a small sphere of it in water has no strong, clear peak between 0.5 and 5 eV, but rises to 96 μm² per μm³ by 5 eV. The sphere's plasmon needs ε₁ near −3.5 and a small ε₂.", "From 1.12 eV to 1.36 eV, ε₁ is negative for one polarisation and positive for another. But to count as hyperbolic it has to be larger in size than ε₂ in both, and no such range is 0.05 eV wide. Within that stretch it comes nearest at 1.24 eV, where ε is −9.8 + 30i across c and 2.6 + 44i along c."]}, "run_times": {"this_property": ["r²SCAN single point with independent-particle optics (10 atoms, 256 k-points, 80 empty bands, k·p interpolation between the k-points): 62 min on 4 vCPUs (AMD EPYC)."]}}